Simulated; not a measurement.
{"formula": "Ru2I5Cl", "space_group": "Amm2", "property": "band gap", "method": {"name": "HSE06, without phonons or spin–orbit coupling, but for the values that name the coupling", "program": "dft", "known_error": "In our tests on 13 compounds of Ru, Rh or Os without moments, to which it gave under 2.3 eV, HSE06's gap was always wider than the measured one, by 0.35 eV on average."}, "notes": ["The change that spin–orbit coupling makes to the gap is from HSE06 made self-consistent with it.", "Coordinates of k are in the reciprocal axes of the conventional cell.", "The remaining notes are on the crystal's structure and ground state.", "The ground state's two gaps alone don't show whether spin–orbit coupling has inverted the bands."], "caution": "The crystal's structure or ground state is in some doubt; see the notes after the results.", "values": {"band_gap_eV": 0.8, "gap_type": "direct", "valence_top_at": "zone-boundary point k = (0.5, 0, 0)", "conduction_bottom_at": "zone-boundary point k = (0.5, 0, 0)", "least_direct_gap_eV": 0.8, "band_gap_with_spin_orbit_eV": 0.8, "gap_type_with_spin_orbit": "indirect", "least_direct_gap_with_spin_orbit_eV": 0.84}, "structure": {"cell": {"a": 6.106, "b": 12.088, "c": 6.826}, "sites": [["Ru", "4c", 0.2786, 0, 0], ["I", "2a", 0, 0, 0.3053], ["I", "4d", 0, 0.1509, 0.8372], ["I", "4e", 0.5, 0.1611, 0.1715], ["Cl", "2b", 0.5, 0, 0.7145]], "relaxed_in": "r²SCAN+rVV10", "starting_structure": "a calculated one from the Open Quantum Materials Database"}, "ground_state": {"method": "r²SCAN+rVV10", "program": "dft", "energy_above_hull_meV_per_atom": 12, "band_gap_eV": 0.0, "band_gap_with_spin_orbit_eV": 0.07, "magnetic_order": "none"}, "notes_on_the_results": {"notes": ["The structure was relaxed as a metal's, since r²SCAN+rVV10 leaves it no gap.", "The remaining notes are on the crystal's structure and ground state.", "The ground state's bands, in r²SCAN+rVV10, touch or overlap only slightly, and that functional can close a real gap."]}, "run_times": {"this_property": ["HSE06 single point with band energies, 6 runs (8 atoms): from 14 s (36 k-points, bands at 5 k-points) to 47 s (36 k-points, bands at 7 k-points) on 16 vCPUs, summing to 2.6 min.", "HSE06 single point, 3 runs (8 atoms): from 9 s (3×3×3 k-mesh) to 20 s (64 k-points) on 16 vCPUs, summing to 43 s.", "HSE06+SOC single point with band energies, 3 runs (8 atoms, 36 k-points): from 2.6 min (bands at 2 k-points) to 5.0 min (bands at 15 k-points) on 32 vCPUs (Intel Xeon), summing to 13 min.", "Together these used 7.6 vCPU-hours."]}}